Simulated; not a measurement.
{"formula": "Gd2Sc2Si2C", "space_group": "I4/mmm", "property": "electric field gradients and quadrupole couplings", "method": {"name": "r²SCAN", "program": "dft", "known_error": "In our tests on 74 crystals, none a known magnet or with a U, 83 quadrupole couplings lay typically 10% from the measured ones, but small ones can be far off, and in four salts with nearly degenerate d orbitals Fe's Mössbauer splittings were mostly 1.6 to 3 times too large."}, "notes": ["The gradients are for atoms at rest. Vzz is the tensor's principal value of largest size. A coupling is the size of eQVzz/h, for the isotope's tabulated quadrupole moment Q (Stone, IAEA, INDC(NDS)-0833, 2021).", "Spin–orbit coupling is left out, which can move the gradients at and beside Gd. In our tests it moved some heavy elements' by next to nothing, and Bi's in Bi₂Se₃ by over half.", "The gradient at Gd is less sure than the known error says: in our tests on three metals, Gd's was 0.4 to 1.6 times the measured one.", "The gradients are those of the magnetic state, whose order, uneven filling of the orbitals or slight distortion can give a site a gradient or an asymmetry that the structure's symmetry forbids. Where it makes a site's atoms differ, the largest is given. An NQR line leaves out the hyperfine field of that order, which would split it.", "The remaining notes are on the crystal's structure and ground state.", "r²SCAN can choose the wrong magnetic order in a metal."], "caution": "Some of these results are doubtful; see the notes after them.", "values": {"sites": {"Gd": {"Vzz_1e21_V_per_m2": -16.3, "asymmetry": 0.01, "isotope": "155Gd", "quadrupole_coupling_size_MHz": 502, "highest_NQR_line_MHz": 251}, "Sc": {"Vzz_1e21_V_per_m2": -11.4, "asymmetry": 0.0, "Vzz_axis": "at right angles to c (towards a neighbouring C)", "isotope": "45Sc", "quadrupole_coupling_size_MHz": 60.7, "highest_NQR_line_MHz": 13.0}, "Si": {"Vzz_1e21_V_per_m2": -0.77, "asymmetry": 0.12}, "C": {"Vzz_1e21_V_per_m2": 0.86, "asymmetry": 0.0}}}, "structure": {"cell": {"a": 4.395, "c": 15.164}, "sites": [["Gd", "4e", 0, 0, 0.1657], ["Sc", "4c", 0, 0.5, 0], ["Si", "4e", 0, 0, 0.3693], ["C", "2a", 0, 0, 0]], "relaxed_in": "r²SCAN", "starting_structure": "a guess, made by putting other elements into another crystal's structure, and relaxing or resizing it with learned potentials"}, "ground_state": {"method": "r²SCAN", "program": "dft", "energy_above_hull_meV_per_atom": 0, "magnetic_order": "antiferromagnetic"}, "notes_on_the_results": {"notes": ["Among the atoms of Sc, Vzz lies along 2 different directions.", "At Gd, Si and C, a coarser mesh of k-points may change the gradient by up to a quarter, or by 0.04 × 10²¹ V/m² where it is small."]}, "run_times": {"this_property": ["r²SCAN single point with electric field gradients, 2 runs (14 atoms, spin-polarised): 35 s (288 k-points) and 2.0 min (768 k-points) on 16 vCPUs (Intel Xeon)."]}}